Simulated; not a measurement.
{"formula": "YbCmS3", "space_group": "Cmcm", "property": "magnetic ground state among collinear orders", "method": {"name": "r²SCAN", "program": "dft", "known_error": "On compounds of Ce, Yb and the actinides in our tests, it told rightly whether a magnet has a net moment or is an antiferromagnet in 29 of 41, and gave moments to 30 of 43 that have no magnetic order."}, "notes": ["The moments are spins alone, and a site's is that within a sphere whose radius is about 0.4 of its atom's shortest bond.", "A label such as S1 counts that element's sites, in the structure's order.", "The values with spin–orbit coupling rest on a further run, with no atom moved and the spins started along c. All the others leave it out.", "The polarisation is averaged over about 0.1 eV.", "Rough estimates, from structures that learned potentials relaxed, put some other structures of this formula higher, and DFT didn't calculate them.", "Nearly all the compounds of Cm from which the hull is built are copies of like elements' compounds, so a missing competing phase is likelier than usual.", "r²SCAN binds trivalent Yb too weakly, by about 0.6 eV for each Yb atom beyond its usual error, and divalent YbCl₂ by 0.4, in our tests against measurement. It also puts Yb's filled 4f levels too high, which narrows the gap of a compound of divalent Yb or closes it.", "r²SCAN can give a metal moments that are too large, or that the real one lacks, and can choose the wrong order."], "caution": "Some of these results are doubtful; see the notes after them.", "values": {"magnetic_order": "ferrimagnetic", "kind_of_order_is_decided_in_this_method": false, "net_moment_μB_per_formula_unit": 6.07, "magnetisation_T": 0.62, "site_moments_μB": {"Yb": -0.71, "Cm": 6.7, "S1": -0.07, "S2": -0.07}, "spin_polarisation_at_fermi_level_percent": 79, "with_spin_orbit": {"sizes_of_spin_moments_μB": {"Yb": 0.63, "Cm": 6.52}, "net_spin_moment_μB_per_formula_unit": 5.98}, "without_it_on_the_same_k_points": {"sizes_of_spin_moments_μB": {"Yb": 0.72, "Cm": 6.7}, "net_spin_moment_μB_per_formula_unit": 6.05}, "list_of_orders": [{"order": "the ground state's order (spins opposed in none of the Cm–Cm pairs at 3.85 Å, none at 5.11 Å, none at 6.58 Å and all of the Cm–Yb pairs at 3.95 Å)", "energy_meV_per_magnetic_atom": -18.4}, {"order": "spins opposed in all of the Cm–Cm pairs at 3.85 Å, half at 5.11 Å, half at 6.58 Å and half of the Cm–Yb pairs at 3.95 Å", "energy_meV_per_magnetic_atom": -16.9}, {"order": "spins opposed in all of the Cm–Cm pairs at 3.85 Å, half at 5.11 Å, half at 6.58 Å and none of the Cm–Yb pairs at 3.95 Å", "energy_meV_per_magnetic_atom": -16.5}, {"order": "parallel spins", "energy_meV_per_magnetic_atom": 0}]}, "structure": {"cell": {"a": 3.853, "b": 12.574, "c": 9.457}, "sites": [["Yb", "4a", 0, 0, 0], ["Cm", "4c", 0, 0.2515, 0.25], ["S", "4c", 0, 0.9089, 0.25], ["S", "8f", 0, 0.356, 0.5675]], "relaxed_in": "r²SCAN", "starting_structure": "a guess, made by putting other elements into another crystal's structure, with its cell estimated from like compounds, by learned potentials and a fit to DFT's volumes"}, "ground_state": {"method": "r²SCAN", "program": "dft", "energy_above_hull_meV_per_atom": 28}, "notes_on_the_results": {"notes": ["By their coarse meshes of k-points, the list's energies can be several meV off.", "Two compounds that might be among its lowest competing phases, Yb₁₁Cm₄S₂₂ (structure by analogy, space group C2/m, with 37 atoms in its primitive cell) and Yb₃CmS₆ (structure by analogy, space group P2_1/m, with 20 atoms in its primitive cell), went uncalculated, so the energy above the hull may be too low.", "The magnetic order is undecided, since the lowest states are too close to rank with confidence. One of them has opposed spins and no net moment, and the values are for another. Spins are parallel out to 3.85 Å, and opposed in all of the Cm–Yb pairs at 3.95 Å and in all at 4.37 Å.", "This is the lowest state found from ten collinear starts. The list's distances and energies, per Yb or Cm atom, are from rougher runs with fewer k-points, on the structure relaxed from parallel spins. With the two compared states relaxed and with the full k-points, the lowest of them no longer lies lower. The list leaves out further states, from −14.7 up.", "It isn't a half-metal: the minority spin has a gap of 1.49 eV, but the Fermi level lies 0.29 eV below it.", "With an open 4f shell on Yb, the crystal may really have a gap: in our tests r²SCAN left none in NaYbS₂, to which HSE06 gave 2.2 eV."]}}